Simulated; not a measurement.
{"formula": "SrMgAg2Al", "space_group": "I-4m2", "property": "relaxed structure and formation energy", "method": {"name": "r²SCAN", "program": "dft", "known_error": "On alloys and other crystals with few anions or none in our tests, it missed measured formation enthalpies by 0.05 eV per atom and volumes by 1.5% on average. Its competing phases and elements may have used any of our builds. Put on one zero, their energies agreed within 0.13 meV per atom in nine of ten, but about one magnetic run in fifty ended in another state."}, "notes": ["A learned potential took the relaxation's first steps, and DFT finished it. No distortion of lower symmetry was looked for, except any that an order of spins or orbitals brings, so the crystal may be unstable against one.", "The hull is built from a list of measured and predicted phases of these elements, in the same method. Most of those were relaxed by a learned potential and then loosely by DFT, which in a few left the potential's cell as it was.", "In our tests the cohesive energies of 22 transition metals missed by 0.4 eV per atom on average, and a compound carries its elements' errors in proportion.", "The states at the Fermi level are averaged over about 0.1 eV.", "The formation energy is relative to fcc Sr (ferromagnetic in r²SCAN, unlike the real metal; the moments lower that metal by about 8 meV per Sr atom), hcp Mg, fcc Ag and fcc Al.", "Our list of phases has no other structure of this formula, so none was compared."], "structure": {"cell": {"a": 4.433, "c": 11.892}, "sites": [["Sr", "2a", 0, 0, 0], ["Mg", "2c", 0, 0.5, 0.25], ["Ag", "4e", 0, 0, 0.3822], ["Al", "2d", 0, 0.5, 0.75]], "relaxed_in": "r²SCAN", "before_relaxation": {"source": "a calculated one from the Alexandria database", "space_group": "I-4m2", "cell": {"a": 4.421, "c": 12.201}, "sites": [["Sr", "2a", 0, 0, 0], ["Mg", "2c", 0, 0.5, 0.25], ["Ag", "4e", 0, 0, 0.3832], ["Al", "2d", 0, 0.5, 0.75]]}}, "values": {"formation_energy_eV_per_atom": -0.227, "energy_above_hull_meV_per_atom": 36, "cohesive_energy_eV_per_atom": 2.79, "band_gap_eV": 0.0, "states_at_fermi_level_per_eV_per_atom": 0.55, "unenhanced_sommerfeld_coefficient_mJ_per_K2_per_mol_of_atoms": 1.29, "density_g_per_cm3": 5.04, "volume_Å3_per_atom": 23.37, "magnetic_order": "none", "dimensions_of_bonding": 3, "is_polar": false, "nearest_neighbours_Å": {"Ag–Al": 2.72, "Mg–Ag": 2.72, "Sr–Ag": 3.43}, "neighbours": {"Sr": "8 Ag at 3.43 Å, 4 Mg at 3.71 Å and 4 Al at 3.71 Å", "Mg": "4 Ag at 2.72 Å, 4 Al at 3.13 Å and 4 Sr at 3.71 Å [distorted cuboctahedron]", "Ag": "2 Mg at 2.72 Å, 2 Al at 2.72 Å, 1 Ag at 2.80 Å and 4 Sr at 3.43 Å", "Al": "4 Ag at 2.72 Å, 4 Mg at 3.13 Å and 4 Sr at 3.71 Å [distorted cuboctahedron]"}, "lowest_mixture_of_other_formulas": [{"formula": "SrAg2Al3", "space_group": "P6/mmm", "share_of_atoms": 0.4, "formation_energy_eV_per_atom": -0.302, "structure_is_from": "Alexandria"}, {"formula": "MgAg", "space_group": "Pm-3m", "share_of_atoms": 0.222, "formation_energy_eV_per_atom": -0.211, "structure_is_from": "the Materials Project"}, {"formula": "SrAg", "space_group": "Pnma", "share_of_atoms": 0.222, "formation_energy_eV_per_atom": -0.29, "structure_is_from": "the Materials Project"}, {"formula": "SrMg4Ag2", "space_group": "P4_2/mnm", "share_of_atoms": 0.156, "formation_energy_eV_per_atom": -0.2, "structure_is_from": "Alexandria"}], "energy_above_that_mixture_meV_per_atom": 36}, "notes_on_the_results": {"notes": ["No lower state came from starting with parallel spins."]}, "run_times": {"relaxation_and_ground_state": ["The learned potential PET-MAD, first guess at the structure, which DFT may not use (5 atoms): 13 s on 4 vCPUs (AMD EPYC).", "r²SCAN single point, 5 runs (5 atoms): from 6 s (256 k-points, light settings) to 14 s (256 k-points, spin-polarised, light settings) on 4 vCPUs (AMD EPYC), summing to 51 s.", "r²SCAN relaxation (5 atoms, 400 k-points, 4 steps): 17 s on 4 vCPUs (AMD EPYC).", "r²SCAN single point with band energies (5 atoms, 400 k-points, bands at 172 k-points): 23 s on 4 vCPUs (AMD EPYC).", "Together these used 6.9 vCPU-minutes."]}}